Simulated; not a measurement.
{"series": "Core levels after adsorption of N2 on the metals, nitrides and oxides that meet in selective deposition", "what_changes": "the surface", "about": "These values are gathered from the members' own records, and the series may have further members that aren't given here. A pair of members is compared in the methods that have both. The methods disagree on it if two put it in opposite orders, each by more than any stated margin, and it's otherwise too close to tell if one is within that margin. Signs are counted likewise. A percentage is null where the mean size is within the margin. Agreement between methods doesn't show that they're right.", "quantities": [{"quantity": "N 1s binding energy from the Fermi level, in eV", "methods_and_checks": ["Plane-wave PAW DFT in VASP 6.6.1, as the difference of total energies with and without a core hole, corrected on a surface for the hole's periodic images. Each functional takes the same structure, which r²SCAN+rVV10 in our DFT code relaxed, mostly from a learned potential's proposal. Each element's binding energies are tied to one measured line, so the functionals' agreement on their size shows little, and it's their changes between members that test them. The runs have a frozen core, and on our test molecules r²SCAN's 2p shifts of Al, Si, P and S were on average 6 to 7% larger than all-electron PySCF's, by up to 0.6 eV, and some metals' were off by as large a share or more. A small shift whose initial- and final-state parts nearly cancel can be off by a larger one. A member with unlike atoms of an element gives the sort that its note names. Unless the quantity names an element, that atom can be of another element from one member to the next, as the one that binds comes first. Outside metals each face has its own zero, its vacuum level, so a change of binding energy between faces includes that of their potentials, and spectra wouldn't show it as it stands. Members can differ in their site and coverage, and their own records have the known errors."], "members": [{"member": "bare Co(0001)", "note": "1s of N in N2, bonded to N, and to Co of the surface", "r²SCAN": 400.11, "RPBE": 400.05, "PBEsol": 400.24}, {"member": "bare Ru(0001)", "note": "1s of N in N2, bonded to N, and to Ru of the surface", "r²SCAN": 400.33, "RPBE": 400.12, "PBEsol": 400.29}, {"member": "Ru(0001), with a quarter layer of O in hcp hollows (2×2)", "note": "1s of N in N2, bonded to N, and to Ru of the surface", "r²SCAN": 400.29, "RPBE": 400.08, "PBEsol": 400.26}, {"member": "bare Mo(110)", "note": "1s of N in N2, bonded to N, and to 3 Mo of the surface", "r²SCAN": 398.35, "RPBE": 398.41, "PBEsol": 398.63}, {"member": "bare W(110)", "note": "1s of N in N2, bonded to N, and to 3 W of the surface; its sort is unchecked against measurements", "r²SCAN": 398.52, "RPBE": 398.57, "PBEsol": 398.77}, {"member": "bare TiN(100)", "note": "1s of N in N2, bonded to N, and to Ti of the surface; its sort is unchecked against measurements", "r²SCAN": 400.23, "RPBE": 399.98, "PBEsol": 400.2}], "agreement": {"margin": 0.1, "all methods": {"on_each_member's_sign": {"agree": 6, "disagree": 0}, "on_each_pair's_order": {"agree": 9, "disagree": 0, "too_close_to_tell": 6}}, "RPBE against r²SCAN": {"on_each_member's_sign": {"agree": 6, "disagree": 0}, "on_each_pair's_order": {"agree": 9, "disagree": 0, "too_close_to_tell": 6}, "mean_difference": -0.103, "mean_absolute_difference_as_percent_of_the_mean_size": 0.0, "mean_absolute_difference_in_changes_between_members_as_percent_of_their_mean_size": 16.2}, "PBEsol against r²SCAN": {"on_each_member's_sign": {"agree": 6, "disagree": 0}, "on_each_pair's_order": {"agree": 9, "disagree": 0, "too_close_to_tell": 6}, "mean_difference": 0.0933, "mean_absolute_difference_as_percent_of_the_mean_size": 0.0, "mean_absolute_difference_in_changes_between_members_as_percent_of_their_mean_size": 17.0}}}, {"quantity": "shift from free N2's N bonded to N, in eV", "methods_and_checks": ["Plane-wave PAW DFT in VASP 6.6.1, as the difference of total energies with and without a core hole, corrected on a surface for the hole's periodic images. Each functional takes the same structure, which r²SCAN+rVV10 in our DFT code relaxed, mostly from a learned potential's proposal. Each element's binding energies are tied to one measured line, so the functionals' agreement on their size shows little, and it's their changes between members that test them. The runs have a frozen core, and on our test molecules r²SCAN's 2p shifts of Al, Si, P and S were on average 6 to 7% larger than all-electron PySCF's, by up to 0.6 eV, and some metals' were off by as large a share or more. A small shift whose initial- and final-state parts nearly cancel can be off by a larger one. A member with unlike atoms of an element gives the sort that its note names. Unless the quantity names an element, that atom can be of another element from one member to the next, as the one that binds comes first. Outside metals each face has its own zero, its vacuum level, so a change of binding energy between faces includes that of their potentials, and spectra wouldn't show it as it stands. Members can differ in their site and coverage, and their own records have the known errors."], "members": [{"member": "bare Co(0001)", "note": "1s of N in N2, bonded to N, and to Co of the surface; counted from free N2's N bonded to N", "r²SCAN": -4.75, "RPBE": -4.84, "PBEsol": -4.54}, {"member": "bare Ru(0001)", "note": "1s of N in N2, bonded to N, and to Ru of the surface; counted from free N2's N bonded to N", "r²SCAN": -4.51, "RPBE": -4.69, "PBEsol": -4.42}, {"member": "Ru(0001), with a quarter layer of O in hcp hollows (2×2)", "note": "1s of N in N2, bonded to N, and to Ru of the surface; counted from free N2's N bonded to N", "r²SCAN": -4.38, "RPBE": -4.57, "PBEsol": -4.32}, {"member": "bare Mo(110)", "note": "1s of N in N2, bonded to N, and to 3 Mo of the surface; counted from free N2's N bonded to N", "r²SCAN": -6.89, "RPBE": -6.82, "PBEsol": -6.52}, {"member": "bare W(110)", "note": "1s of N in N2, bonded to N, and to 3 W of the surface; counted from free N2's N bonded to N; its sort is unchecked against measurements", "r²SCAN": -6.44, "RPBE": -6.43, "PBEsol": -6.2}, {"member": "bare TiN(100)", "note": "1s of N in N2, bonded to N, and to Ti of the surface; counted from free N2's N bonded to N; its sort is unchecked against measurements", "r²SCAN": -6.94, "RPBE": -7.07, "PBEsol": -6.78}], "agreement": {"margin": 0.1, "all methods": {"on_each_member's_sign": {"agree": 6, "disagree": 0}, "on_each_pair's_order": {"agree": 13, "disagree": 0, "too_close_to_tell": 2}}, "RPBE against r²SCAN": {"on_each_member's_sign": {"agree": 6, "disagree": 0}, "on_each_pair's_order": {"agree": 14, "disagree": 0, "too_close_to_tell": 1}, "mean_difference": -0.085, "mean_absolute_difference_as_percent_of_the_mean_size": 2.0, "mean_absolute_difference_in_changes_between_members_as_percent_of_their_mean_size": 8.8}, "PBEsol against r²SCAN": {"on_each_member's_sign": {"agree": 6, "disagree": 0}, "on_each_pair's_order": {"agree": 13, "disagree": 0, "too_close_to_tell": 2}, "mean_difference": 0.188, "mean_absolute_difference_as_percent_of_the_mean_size": 3.3, "mean_absolute_difference_in_changes_between_members_as_percent_of_their_mean_size": 9.5}}}, {"quantity": "shift from the substrate's own line, of a surface atom that the species has changed, in eV", "methods_and_checks": ["Plane-wave PAW DFT in VASP 6.6.1, as the difference of total energies with and without a core hole, corrected on a surface for the hole's periodic images. Each functional takes the same structure, which r²SCAN+rVV10 in our DFT code relaxed, mostly from a learned potential's proposal. Each element's binding energies are tied to one measured line, so the functionals' agreement on their size shows little, and it's their changes between members that test them. The runs have a frozen core, and on our test molecules r²SCAN's 2p shifts of Al, Si, P and S were on average 6 to 7% larger than all-electron PySCF's, by up to 0.6 eV, and some metals' were off by as large a share or more. A small shift whose initial- and final-state parts nearly cancel can be off by a larger one. A member with unlike atoms of an element gives the sort that its note names. Unless the quantity names an element, that atom can be of another element from one member to the next, as the one that binds comes first. Outside metals each face has its own zero, its vacuum level, so a change of binding energy between faces includes that of their potentials, and spectra wouldn't show it as it stands. Members can differ in their site and coverage, and their own records have the known errors."], "members": [{"member": "bare Co(0001)", "note": "2p3/2 of surface Co bonded to 9 Co, and to N of the species; its own record has a doubt", "r²SCAN": 0.03, "RPBE": 0.03, "PBEsol": 0.02}, {"member": "bare Ru(0001)", "note": "3d5/2 of surface Ru bonded to 9 Ru, and to N of the species", "r²SCAN": -0.11, "RPBE": -0.1, "PBEsol": -0.1}, {"member": "Ru(0001), with a quarter layer of O in hcp hollows (2×2)", "note": "3d5/2 of surface Ru bonded to 9 Ru, and to N of the species", "r²SCAN": -0.24, "RPBE": -0.21, "PBEsol": -0.2}, {"member": "bare Mo(110)", "note": "3d5/2 of surface Mo bonded to 10 Mo, and to N of the species", "r²SCAN": 0.05, "RPBE": 0.02, "PBEsol": 0.03}, {"member": "bare W(110)", "note": "4f7/2 of surface W bonded to 10 W, and to N of the species; its sort is unchecked against measurements", "r²SCAN": 0.09, "RPBE": 0.07, "PBEsol": 0.07}, {"member": "bare TiN(100)", "note": "2p3/2 of surface Ti bonded to 5 N, and to N of the species; its sort is unchecked against measurements", "r²SCAN": -0.06, "RPBE": -0.06, "PBEsol": -0.05}], "agreement": {"margin": 0.1, "all methods": {"on_each_member's_sign": {"agree": 1, "disagree": 0, "too_close_to_tell": 5}, "on_each_pair's_order": {"agree": 8, "disagree": 0, "too_close_to_tell": 7}}, "RPBE against r²SCAN": {"on_each_member's_sign": {"agree": 1, "disagree": 0, "too_close_to_tell": 5}, "on_each_pair's_order": {"agree": 9, "disagree": 0, "too_close_to_tell": 6}, "mean_difference": -0.00167, "mean_absolute_difference_as_percent_of_the_mean_size": null, "mean_absolute_difference_in_changes_between_members_as_percent_of_their_mean_size": 17.6}, "PBEsol against r²SCAN": {"on_each_member's_sign": {"agree": 1, "disagree": 0, "too_close_to_tell": 5}, "on_each_pair's_order": {"agree": 8, "disagree": 0, "too_close_to_tell": 7}, "mean_difference": 0.00167, "mean_absolute_difference_as_percent_of_the_mean_size": null, "mean_absolute_difference_in_changes_between_members_as_percent_of_their_mean_size": 18.5}}}]}